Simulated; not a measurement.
{"formula": "Pd6In2Bi", "space_group": "P-62m", "property": "plasma frequency and Fermi velocity", "method": {"name": "r²SCAN", "program": "The DFT code and BoltzTraP2 26.3.1", "known_error": "In our tests on 28 metals, its plasma frequencies missed the measured ones by 13% in the median and were mostly too high, most of all in the magnets Fe and FeSn, at 1.7 and 2.6 times the measured."}, "notes": ["BoltzTraP2 interpolated the bands from 132 irreducible k-points. The sums over the Fermi surface are at 300 K, without spin–orbit coupling. The plasma frequency is Drude's, unscreened. All electrons are taken to have one mean free path λ, which isn't calculated. Correlations that make electrons heavier are left out."], "structure": {"cell": {"a": 7.543, "c": 3.196}, "sites": [["Pd", "3f", 0.2985, 0, 0], ["Pd", "3g", 0.6223, 0, 0.5], ["In", "2c", "1/3", "2/3", 0], ["Bi", "1b", 0, 0, 0.5]], "relaxed_in": "r²SCAN", "starting_structure": "a calculated one from the Alexandria database"}, "values": {"plasma_frequency_eV": 4.92, "rms_fermi_velocity_1e5_m_per_s": 6.71, "resistivity_times_mean_free_path_1e-16_ohm_m2": 14.7, "lowest_plasma_frequency_eV": 4.88, "highest_plasma_frequency_eV": 5.0, "resistivity_times_mean_free_path_along_best_axis_1e-16_ohm_m2": 13.1, "resistivity_times_mean_free_path_along_worst_axis_1e-16_ohm_m2": 15.7}, "ground_state": {"method": "r²SCAN", "program": "dft", "energy_above_hull_meV_per_atom": 85, "magnetic_order": "none"}, "notes_on_the_results": {"notes": ["The plasma frequency is 4.88 eV in the ab plane and 5.00 along c, with a root mean square of 4.92. On their own k-mesh, these sums have 0.36 states per eV and atom at the Fermi level.", "The resistivity times λ is 15.7 × 10⁻¹⁶ Ω m² in the ab plane and 13.1 along c, with a harmonic mean of 14.7."]}, "run_times": {"this_property": ["r²SCAN single point with band energies, 2 runs (9 atoms, 324 k-points): 44 s (bands at 56 k-points) and 67 s (bands at 132 k-points) on 4 vCPUs (Intel Xeon).", "r²SCAN single point with band energies (9 atoms, 324 k-points, bands at 320 k-points): 51 s on 16 vCPUs (Intel Xeon).", "BoltzTraP2, band interpolation and Boltzmann transport, 2 runs (9 atoms, 6 bands): 11 s (56 irreducible k-points) and 11 s (132 irreducible k-points) on 4 vCPUs (AMD EPYC).", "Together these used 22 vCPU-minutes."]}}